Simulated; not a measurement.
{"formula": "Ta4NbW4", "space_group": "I4/mmm", "property": "relaxed structure and formation energy", "method": {"name": "r²SCAN", "program": "dft", "known_error": "On alloys and other crystals with few anions or none in our tests, it missed measured formation enthalpies by 0.05 eV per atom and volumes by 1.5% on average. Its competing phases and elements may have used any of our builds. Put on one zero, their energies agreed within 0.13 meV per atom in nine of ten, but about one magnetic run in fifty ended in another state."}, "notes": ["A learned potential took the relaxation's first steps, and DFT finished it. No distortion of lower symmetry was looked for, except any that an order of spins or orbitals brings, so the crystal may be unstable against one.", "The values with spin–orbit coupling rest on a further run, with no atom moved. All the others leave it out.", "The hull is built from a list of measured and predicted phases of these elements, in the same method. Most of those were relaxed by a learned potential and then loosely by DFT, which in a few left the potential's cell as it was.", "In our tests the cohesive energies of 22 transition metals missed by 0.4 eV per atom on average, and a compound carries its elements' errors in proportion.", "The states at the Fermi level are averaged over about 0.1 eV.", "The formation energy is relative to bcc Ta, bcc Nb and bcc W.", "Our list of phases has no other structure of this formula, so none was compared."], "structure": {"cell": {"a": 9.73, "c": 3.217}, "sites": [["Ta", "8h", 0.3337, 0.3337, 0], ["Nb", "2a", 0, 0, 0], ["W", "8i", 0.3387, 0, 0]], "relaxed_in": "r²SCAN", "before_relaxation": {"source": "a calculated one from the Alexandria database", "space_group": "I4/mmm", "cell": {"a": 9.763, "c": 3.241}, "sites": [["Ta", "8h", 0.3333, 0.3333, 0], ["Nb", "2a", 0, 0, 0], ["W", "8i", 0.3384, 0, 0]]}}, "values": {"formation_energy_eV_per_atom": -0.059, "energy_above_hull_meV_per_atom": 37, "cohesive_energy_eV_per_atom": 7.85, "band_gap_eV": 0.0, "states_at_fermi_level_per_eV_per_atom": 0.83, "unenhanced_sommerfeld_coefficient_mJ_per_K2_per_mol_of_atoms": 1.97, "density_g_per_cm3": 16.93, "volume_Å3_per_atom": 16.92, "magnetic_order": "none", "formation_energy_with_spin_orbit_eV_per_atom": -0.057, "band_gap_with_spin_orbit_eV": 0.0, "states_at_fermi_level_with_spin_orbit_per_eV_per_atom": 0.84, "dimensions_of_bonding": 3, "is_polar": false, "nearest_neighbours_Å": {"W–W": 2.74, "Ta–Nb": 2.8}, "neighbours": {"Ta": "2 Nb at 2.80 Å, 6 Ta (2 at 2.81, 2 at 3.22 and 2 at 3.24 Å) and 6 W (4 at 2.83 and 2 at 3.25 Å)", "Nb": "8 Ta at 2.80 Å, 2 Nb at 3.22 Å and 4 W at 3.30 Å", "W": "7 W (4 at 2.74, 1 at 3.14 and 2 at 3.22 Å), 6 Ta (4 at 2.83 and 2 at 3.25 Å) and 1 Nb at 3.30 Å"}, "lowest_mixture_of_other_formulas": [{"formula": "TaW", "space_group": "Imma", "share_of_atoms": 0.889, "formation_energy_eV_per_atom": -0.107, "structure_is_from": "OQMD"}, {"formula": "Nb", "share_of_atoms": 0.111}], "energy_above_that_mixture_meV_per_atom": 37}, "notes_on_the_results": {"notes": ["The relaxed crystal is itself among the listed phases, one from Alexandria.", "No lower state came from starting with parallel or opposed spins."]}, "run_times": {"relaxation_and_ground_state": ["The learned potential PET-MAD, first guess at the structure, which DFT may not use (9 atoms): 13 s on 4 vCPUs (AMD EPYC).", "r²SCAN single point, 11 runs (9 atoms): from 6 s (320 k-points, light settings) to 36 s (375 k-points, spin-polarised, light settings) on 4 vCPUs (AMD EPYC), summing to 3.0 min.", "r²SCAN single point, 5 runs (spin-polarised, light settings): from 11 s to 24 s (both of those: 18 atoms, 160 k-points) on 16 vCPUs (AMD EPYC), summing to 90 s.", "r²SCAN relaxation (9 atoms, 375 k-points, 5 steps): 9 s on 16 vCPUs (AMD EPYC).", "r²SCAN single point with band energies (9 atoms, 375 k-points, bands at 150 k-points): 6 s on 16 vCPUs (AMD EPYC).", "r²SCAN single point with density of states (9 atoms, 135 k-points, 1,080-point k-mesh for the density of states): 21 s on 4 vCPUs (AMD EPYC).", "r²SCAN+SOC single point with density of states (9 atoms, 135 k-points, 1,080-point k-mesh for the density of states): 19 s on 16 vCPUs (AMD EPYC).", "Together these used 47 vCPU-minutes."]}}